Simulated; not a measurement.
{"formula": "C14H14N2O5", "space_group": "P-1", "property": "band gap", "method": {"name": "HSE06, without phonons or spin–orbit coupling, but for the values that name the coupling", "program": "dft", "known_error": ""}, "notes": ["Coordinates of k are in the reciprocal axes of the conventional cell."], "structure": {"cell": {"a": 4.748, "b": 7.853, "c": 17.495, "alpha": 80.12, "beta": 86.32, "gamma": 77.35}, "sites": [["C", "2i", 0.0012, 0.2283, 0.1738], ["C", "2i", 0.0097, 0.102, 0.2422], ["C", "2i", 0.0242, 0.3231, 0.4366], ["C", "2i", 0.0416, 0.7778, 0.4866], ["C", "2i", 0.0993, 0.4325, 0.6659], ["C", "2i", 0.1493, 0.4978, 0.2939], ["C", "2i", 0.1658, 0.5223, 0.5941], ["C", "2i", 0.2186, 0.2044, 0.1176], ["C", "2i", 0.2332, 0.9527, 0.2517], ["C", "2i", 0.2565, 0.5072, 0.8994], ["C", "2i", 0.2691, 0.2641, 0.3923], ["C", "2i", 0.3212, 0.9672, 0.93], ["C", "2i", 0.4437, 0.054, 0.1281], ["C", "2i", 0.4474, 0.9282, 0.1949], ["H", "2i", 0.0436, 0.8838, 0.0453], ["H", "2i", 0.0722, 0.4429, 0.9092], ["H", "2i", 0.1488, 0.0499, 0.6051], ["H", "2i", 0.2069, 0.5636, 0.2371], ["H", "2i", 0.2191, 0.2995, 0.065], ["H", "2i", 0.2381, 0.309, 0.6903], ["H", "2i", 0.237, 0.8589, 0.3052], ["H", "2i", 0.2787, 0.5715, 0.9488], ["H", "2i", 0.3559, 0.772, 0.7104], ["H", "2i", 0.3601, 0.4721, 0.5617], ["H", "2i", 0.3857, 0.1442, 0.5398], ["H", "2i", 0.3777, 0.1871, 0.7984], ["H", "2i", 0.4206, 0.1427, 0.4133], ["H", "2i", 0.4506, 0.4076, 0.8917], ["O", "2i", 0.121, 0.1123, 0.9144], ["O", "2i", 0.1896, 0.8778, 0.7008], ["O", "2i", 0.2275, 0.6325, 0.8295], ["O", "2i", 0.2941, 0.7663, 0.4615], ["O", "2i", 0.3101, 0.8553, 0.989], ["N", "2i", 0.1843, 0.1196, 0.5521], ["N", "2i", 0.3303, 0.3477, 0.3224]], "relaxed_in": "r²SCAN+rVV10", "starting_structure": "a measured one from the Crystallography Open Database"}, "values": {"band_gap_eV": 3.38, "gap_type": "indirect", "valence_top_at": "zone-boundary point k = (0.5, 0.5, 0.5)", "conduction_bottom_at": "zone-boundary point k = (0.5, 0, 0.5)", "least_direct_gap_eV": 3.43, "least_direct_gap_at": "zone-boundary point k = (0.5, 0, 0)", "band_gap_with_spin_orbit_eV": 3.38}, "ground_state": {"method": "r²SCAN+rVV10", "program": "dft", "energy_above_hull_meV_per_atom": 197, "band_gap_eV": 2.54, "magnetic_order": "none"}, "notes_on_the_results": {"notes": ["Spin–orbit coupling doesn't change the gap in r²SCAN on this structure, and so is taken not to change HSE06's.", "The remaining notes are on the crystal's structure and ground state.", "Its volume ends 6% smaller than in the measured structure from which it began. The calculation leaves out thermal and zero-point expansion."]}, "run_times": {"this_property": ["HSE06 single point with band energies (70 atoms, 18 k-points, bands at 7 k-points): 79 s on 32 vCPUs (Intel Xeon).", "r²SCAN single point, 2 runs (70 atoms): 14 s (18 k-points) and 39 s (64 k-points) on 16 vCPUs (Intel Xeon).", "r²SCAN single point with band energies, 3 runs (70 atoms, 18 k-points): from 7 s (bands at 15 k-points) to 15 s (bands at 66 k-points) on 16 vCPUs (AMD EPYC), summing to 32 s.", "r²SCAN+SOC single point with band energies (70 atoms, 18 k-points, with a search for the band edges over many further k-points): 21 s on 16 vCPUs (AMD EPYC).", "Together these used 70 vCPU-minutes.", "Of these, the runs added for a study of the band edges with spin–orbit coupling (methods run: r²SCAN, r²SCAN+SOC) used 28 vCPU-minutes.", "A calculation may also rest on runs that weren't added for it."]}}